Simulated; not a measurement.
{"step": "MoF6* + Al* → MoF5* + AlF*", "covered_by": "Al*, 16 in the cell, or 14.3 a nm²", "face": "Mo(110)", "about": "Part of a network of reactions for the thermal atomic layer deposition of Mo on itself. The slab was cut from the crystal at rev-vdW-DF2's lattice (a = 3.149 Å), and is 6.7 Å thick, with its lowest 50% of atoms held. In rev-vdW-DF2's tests of this slab with Cl, CO and an adatom, a finer k-mesh than the energies' moved an energy of adsorption by up to 0.03 eV (1.5%), a wider cell (where the site was the same) by 0.02 eV (0.8%), and more held layers by 0.02 eV (0.9%), where the percentages are of those energies' mean size. ", "method": "Plane-wave PAW DFT in our DFT code. rev-vdW-DF2 made the structures and vibrations, from starts that learned potentials proposed, and r²SCAN+rVV10, optB88-vdW and RPBE are single points on those structures. optB88-vdW is close kin to rev-vdW-DF2, so their agreement shows little. RPBE has no dispersion, so it binds large fragments too weakly, to the slab and to each other. A star marks what is adsorbed. Energies are electronic, with no zero-point energy unless they say so. PET-MAD ran with D3 dispersion. The slab is Mo64, with its lowest 32 atoms held, in a cell of 1.12 nm² by 25 Å, with a dipole correction. Its k-mesh is 2×2 shifted for structures and 3×3 for energies, which are extrapolated from a Gaussian smearing of 0.2 eV. Each energy had a search for lower electronic states. rev-vdW-DF2's also tested for a magnet, and the other methods have spin only where it found one. In a bond or a structure the slab's atoms are marked (s) and the layer's (l), and z is from the slab's highest atom under the layer alone. Atoms count as bonded within 1.22 times the sum of their covalent radii plus 0.1 Å, and hollows of different stacking aren't told apart. Wavenumbers are with the slab held still, so by the reduced mass the stretch of a bond to one of its atoms is too low, by up to about half where that atom is much the lighter. The layer is held still too, so the stretch of a heavy atom's bond to one of its light atoms can be several times too low. The layer serves as the surface. Its atoms stay near their places in the lowest arrangement found in which all touch the slab, and none of the slab's moves by over about 1.8 Å. Each energy is taken against that layer alone. Whatever the equation names is added to the whole layer. Whether such a layer would form, or last at a process's temperature, isn't tested here. Each reactant and product is at its lowest found, in a cell of its own with the whole layer. But MoF6* was sought by landing the free molecule, so a lower form may lie behind a barrier. A path may pass through such a form, and the values still count from the given one.", "the_layer_alone_in_rev-vdW-DF2": {"copies_by_their_bonds": {"Al to 3 Mo": 16}, "contacts_of_bonding_length_between_copies": {"Al–Al": 48}}, "search": "The learned potential PET-MAD began 18 scans and 40 guesses with the bonds half made, and refined the lowest. DFT tried 2 of its lowest paths, and a lower one may exist. Moves between sites are taken to be faster than the step.", "known_errors": ["Against 15 barriers of small molecules on Ru, Rh, Ir and NiAl, derived from measurements (three are those of functionals that match molecular beams, one of them RPBE), the mean absolute error was 0.41 eV (46% of the mean size) in rev-vdW-DF2, 0.50 (55%) in r²SCAN+rVV10, 0.35 (39%) in optB88-vdW and 0.16 (18%) in RPBE. On average rev-vdW-DF2 put the 7 from the gas 0.56 eV (77%) too low, the 5 splittings on the surface 0.29 eV (31%) too low and the 3 recombinations 0.28 eV (22%) too high. In rev-vdW-DF2, 29 differences between them of over 0.2 eV (0.87 on average) were 58% off, and 86% had the right sign. So rev-vdW-DF2 missed our pass mark (0.2 eV and 25%, with differences under 50% off and 85% right in sign). RPBE met it. Trends between faces are barely tested. No measured case had a halogen, a precursor or a large ligand, or was on Mo or a silicide.", "In all 26 whole reactions that were checked against tabulated enthalpies (of metal halides, carbonyls and RuO₄), all four methods put the way from the gaseous precursor to the film too far uphill, by a mean 1.6 to 1.9 eV a molecule (47% to 57% of the mean size). Their spread doesn't show this error, and how it's shared among the steps is unknown.", "That check is of clean faces. Among spectators only two values were checked, water's binding among O on Ru and CO's barrier to burning among O on Rh (with 0.44 of a layer, against the measured 0.5), and the mean absolute error was 0.18 eV (20% of the mean size) in rev-vdW-DF2, 0.33 (37%) in r²SCAN+rVV10, 0.18 (21%) in optB88-vdW and 0.27 (30%) in RPBE. These are too few for a pass.", "A lower arrangement may exist. A fragment that is no step's reactant has seldom had such a start.", "Of 161 random states and tops on covered faces, a search twice as long from another seed found one lower by over 0.1 eV for 29 (18%), by 1.12 eV at most, and only a higher one for 25. It found one for 1 of the 2 that had none.", "In 14 random cases with no spin in the narrower cells, VASP's r²SCAN+rVV10 gave the saddles' heights over their two ends within 0.008 eV of this program's on average (1.0% of their mean size), and 0.04 eV at worst."], "outcome": "On the lowest proposed path DFT couldn't converge this step's saddle, so the barrier is only an estimate, which may be too high or too low. The top is no stationary point: DFT relaxed it with its reacting coordinates held where PET-MAD's path was highest, and with springs on any other bond within the adsorbate that was about to part. ", "top_above_the_reactants_eV": {"clean": {"rev-vdW-DF2": 0.25, "r²SCAN+rVV10": 0.28, "optB88-vdW": 0.2, "RPBE": 0.09}}, "in_rev-vdW-DF2": {"apart": {"MoF6*": "F to 1 Al (×4)", "Al*": "Al to 4 Al", "MoF5*": "Mo to 4 Al; F to 1 Al (×5)"}, "at_the_top": {"bonds_to_the_slab_Å": {"Mo1–Al(l)": [2.98, 3.29], "F2–Al(l)": [1.75], "F5–Al(l)": [1.75], "F6–Al(l)": [1.85], "F7–Al(l)": [1.88], "Al8–Al(l)": [2.57, 2.59, 2.69, 2.72]}, "own_bonds_Å": {"Mo1–F2": 2.24, "Mo1–F3": 1.88, "Mo1–F4": 1.88, "Mo1–F5": 2.25, "Mo1–F6": 2.12, "Mo1–F7": 2.08}, "bader_charge_e": -2.42, "bader_charges_e": {"Mo1": 2.04, "F2": -0.89, "F3": -0.58, "F4": -0.58, "F5": -0.89, "F6": -0.84, "F7": -0.85, "Al8": 0.17}, "work_function_eV": {"the_layer_alone": 4.59, "with_it": 5.25}, "moment_of_the_cell_μB": 2.39, "wavenumbers_cm-1": "19i 50 65 72 98 110 126 170 184 188 215 225 228 235 245 272 298 312 323 365 504 504 618 644"}}, "notes": ["The equation's Al* is a further atom on the whole layer, which is often bound more weakly than the layer's own, and its coverage isn't the layer's. Handing the same piece to the layer's own atoms is another step, the plain splitting.", "MoF6* is taken as it lands from the gas, with no full bond from its Mo to the slab. A form with one may be much lower, and may be the one in which it lands on another face.", "The two faces' tops are bound in unlike ways, so their difference includes a change of path."], "doubts": ["Some of these results are doubtful; see the notes after them."], "notes_on_the_results": {"doubts": ["In rev-vdW-DF2 1 of 5 starts of MoF6* didn't stay as they were. The lowest of those became MoF5* + F*, 0.17 eV below the given state, which may be short-lived.", "In rev-vdW-DF2 2 of 5 starts of MoF5* didn't stay as they were. The lowest of those became MoF4* + F*, 0.56 eV below the given state, which may be short-lived.", "On PET-MAD 99 of 112 starts of MoF5* broke up, so it may split as it lands. Its state is only the lowest that stayed whole.", "In rev-vdW-DF2 4 of 5 starts of MoF5* on the clean face didn't stay as they were. The lowest of those became MoF4* + F*, 0.76 eV below the given state, which may be short-lived.", "On PET-MAD 55 of 64 starts of MoF5* on the clean face broke up, so it may split as it lands. Its state is only the lowest that stayed whole."]}, "run_times": ["a search for a fragment's layers with the learned potential PET-MAD (82 atoms): 610 s on 16 vCPUs (AMD EPYC).", "anneals by molecular dynamics, and relaxations with a learned potential, and not DFT (80 atoms): 119 s on one shared H100.", "relaxations with a learned potential, and not DFT (80 atoms): 1 s on one shared H100.", "rev-vdW-DF2 relaxation of a slab in our DFT code, 3 runs (80 atoms): 33 to 61 s each on 16 vCPUs (AMD EPYC).", "rev-vdW-DF2 single point on a slab in our DFT code, with a search for lower electronic states, 4 runs (80 to 88 atoms): 21 to 459 s each on 16 vCPUs (AMD EPYC, Intel Xeon).", "a search for a fragment's poses with the learned potential PET-MAD (87 atoms): 955 s on 16 vCPUs (AMD EPYC).", "a search for a step's saddles with the learned potential PET-MAD (88 atoms): 2,575 s on 16 vCPUs (Intel Xeon).", "rev-vdW-DF2 search for a saddle and its ends in our DFT code, with the learned potential PET-MAD choosing the steps (88 atoms): 7,091 s on 16 vCPUs (AMD EPYC).", "r²SCAN+rVV10 single point on a slab in our DFT code, with a search for lower electronic states, 2 runs (80 to 88 atoms): 193 to 556 s each on 16 vCPUs (AMD EPYC).", "optB88-vdW single point on a slab in our DFT code, with a search for lower electronic states, 2 runs (80 to 88 atoms): 53 to 622 s each on 16 vCPUs (AMD EPYC, Intel Xeon).", "RPBE single point on a slab in our DFT code, with a search for lower electronic states, 2 runs (80 to 88 atoms): 50 to 565 s each on 16 vCPUs (AMD EPYC, Intel Xeon).", "rev-vdW-DF2 force constants of an adsorbate by finite differences in our DFT code, 2 runs (88 atoms): 951 to 1,184 s each on 16 vCPUs (AMD EPYC)."]}